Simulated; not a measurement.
{"formula": "LaYSe3", "space_group": "Pnma", "property": "spin–orbit splittings at the band edges", "method": {"name": "r²SCAN with spin–orbit coupling", "program": "dft", "known_error": "In our tests on 11 semiconductors with no atom heavier than tellurium, r²SCAN's split-off energies were typically 5% under the measured ones (in Carrier and Wei, arXiv:cond-mat/0403409), while its gaps are usually too narrow, and its spin splittings have had only one test against measurement (Sakano et al., arXiv:1205.3005)."}, "notes": ["The bands, and so the gap, were made self-consistent with spin–orbit coupling, with no atom moved.", "The crystal has an inversion, which with time reversal keeps every level twofold, so no band's spins are split."], "caution": "The crystal's structure or ground state is in some doubt; see the notes after the results.", "structure": {"cell": {"a": 7.782, "b": 4.198, "c": 16.047}, "sites": [["La", "4c", 0.1396, 0.25, 0.2001], ["Y", "4c", 0.272, 0.25, 0.9567], ["Se", "4c", 0.0099, 0.25, 0.3951], ["Se", "4c", 0.1526, 0.25, 0.7846], ["Se", "4c", 0.3742, 0.25, 0.5602]], "relaxed_in": "r²SCAN+rVV10", "starting_structure": "a calculated one from the Alexandria database"}, "values": {"r²SCAN_gap_without_the_coupling_eV": 0.88, "r²SCAN_gap_with_the_coupling_eV": 0.81, "valence_top_at": "Γ", "conduction_bottom_at": "Γ", "valence_spin_splitting_meV": 0, "valence_spin_splitting_coefficient_α_eV_Å": 0, "conduction_spin_splitting_meV": 0, "conduction_spin_splitting_coefficient_α_eV_Å": 0}, "ground_state": {"method": "r²SCAN+rVV10", "program": "dft", "energy_above_hull_meV_per_atom": 3, "magnetic_order": "none"}, "notes_on_the_results": {"notes": ["Without the coupling, neither edge is a threefold level that lies clear of the other bands, so no split-off energy is given.", "The remaining notes are on the crystal's structure and ground state.", "At its size, the gap in r²SCAN+rVV10 is typically 20 to 40% too narrow, by our tests, and can be under half the real one."]}, "run_times": {"this_property": ["r²SCAN single point, 2 runs (20 atoms): 15 s (16 k-points) and 39 s (80 k-points) on 4 vCPUs (AMD EPYC).", "r²SCAN single point with band energies (20 atoms, 40 k-points, bands at 76 k-points): 25 s on 16 vCPUs (AMD EPYC).", "r²SCAN single point with band energies, 2 runs (20 atoms, 40 k-points): 29 s (bands at 6 k-points) and 30 s (bands at 9 k-points) on 4 vCPUs (AMD EPYC).", "r²SCAN+SOC single point with band energies (20 atoms, 30 k-points, with a search for the band edges over many further k-points): 42 s on 16 vCPUs (AMD EPYC).", "Together these used 25 vCPU-minutes."]}}